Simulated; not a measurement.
{"formula": "Tl3Ce2MnSe6", "space_group": "C2/m", "property": "band gap", "method": {"name": "HSE06, without phonons or spin–orbit coupling", "program": "dft", "known_error": "In our tests HSE06 left no gap in two magnets that are measured to have one of about 1 eV or more."}, "notes": ["The calculation keeps the crystal's symmetry, so it could miss a gap that needs orbitals or charges to order, or atoms to pair.", "The remaining notes are on the crystal's structure and ground state.", "r²SCAN leaves the 4f electron of trivalent Ce at the Fermi level, which can make an insulator a metal. A partly filled 4f shell has several states in r²SCAN, and a calculation can end in one that is up to 0.1 eV per atom above the lowest.", "Without a U, r²SCAN+rVV10 can turn an insulating sulfide or selenide with moments into a metal, as r²SCAN did GaV₄S₈ in our tests, though most such metals had no gap in HSE06 either.", "r²SCAN+rVV10 can give a metal moments that are too large, or that the real one lacks, and can choose the wrong order."], "caution": "The crystal's structure or ground state is in some doubt; see the notes after the results.", "values": {"band_gap_eV": 0.0}, "structure": {"cell": {"a": 7.179, "b": 12.415, "c": 8.03, "beta": 107.39}, "sites": [["Tl", "2a", 0, 0, 0], ["Tl", "4g", 0, 0.3298, 0], ["Ce", "4h", 0, 0.1661, 0.5], ["Mn", "2d", 0, 0.5, 0.5], ["Se", "4i", 0.2477, 0, 0.7083], ["Se", "8j", 0.2277, 0.3402, 0.7035]], "relaxed_in": "r²SCAN+rVV10", "starting_structure": "a calculated one from the Alexandria database"}, "ground_state": {"method": "r²SCAN+rVV10", "program": "dft", "energy_above_hull_meV_per_atom": 25, "band_gap_eV": 0.0, "band_gap_with_spin_orbit_eV": 0.0, "magnetic_order": "antiferromagnetic", "kind_of_order_is_decided_in_this_method": false}, "notes_on_the_results": {"notes": ["The remaining notes are on the crystal's structure and ground state.", "The magnetic order is undecided, since the lowest states are too close to rank with confidence.", "The ground state's Fermi level lies less than 0.1 eV below a gap of about 0.6 eV, with 2 holes between them for every 24 atoms."]}, "run_times": {"this_property": ["HSE06 single point with band energies (24 atoms, 16 k-points, bands at 1 k-point, spin-polarised): 27 min on 32 vCPUs (Intel Xeon).", "PBEsol+U single point, 2 runs (24 atoms, 4 k-points, spin-polarised): 4.4 to 10 min each on 4 vCPUs (Intel Xeon).", "PBEsol+U search for the lowest filling of the orbitals (24 atoms, 4 k-points, spin-polarised, light settings): 17 min on 4 vCPUs (Intel Xeon).", "HSE06 single point with band energies, with its SCF unconverged, 2 runs (24 atoms, 16 k-points, bands at 1 k-point, spin-polarised): 8.6 to 18 min each on 32 vCPUs (Intel Xeon).", "Together these used 31 vCPU-hours."]}}